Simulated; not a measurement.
{"formula": "PdSe2", "space_group": "Pbca", "property": "the electronic and static permittivities, Born charges and optical vibrations at Γ", "method": {"name": "the dielectric response, starting from the crystal as relaxed in B3LYP", "program": "our DFT code", "run_in": "B3LYP", "by_quantity": ["birefringence: B3LYP, of the electrons alone, at long wavelengths; in size", "refractive index: B3LYP, of the electrons alone, at long wavelengths"], "in_general": "Perturbation theory gives the electronic permittivity and, except in most magnets, the Born charges. Where it can't take the ground state's functional, another stands in. Harmonic vibrations give the ions' part. Against measurements, r²SCAN's electronic permittivity was typically 5% off (HSE06's 2%), at worst 31% high or 66% low, and the top frequency 3%. Across 120 crystals, r²SCAN's static permittivity was typically 4% off below 20, and 21% above. Our DFT code gives the electrons' response and force constants. A repeat uses VASP. Our own scripts take slopes where runs give only forces or Berry phases, impose symmetry and sum rules, find the modes, and apply Gonze and Lee's formulas.", "caveats": ["Our DFT code calculated the response to a field and the vibrations at Γ by perturbation theory in B3LYP, for the relaxed crystal. The force constants come from a coarser k-mesh than usual, and are corrected by the change that r²SCAN shows between the two. The field's k-mesh was a little too coarse. So the response is corrected by two thirds of the change that r²SCAN shows from that mesh to a converged one, since HSE06's electronic permittivity changed by about that share in our tests.", "Those differ slightly, which adds to the error of any difference between the runs, and can by itself fail a check."]}, "caution": "Some of these results are doubtful; see the notes after them.", "values": {"electronic_permittivity": 4.93, "static_permittivity": 5.3, "refractive_index": 2.22, "birefringence": 1.325, "lowest_optical_vibration_at_Γ_in_cm⁻¹": 0, "highest_vibration_at_Γ_without_the_longitudinal_shift_in_cm⁻¹": 269, "highest_vibration_at_Γ_with_the_longitudinal_shift_in_cm⁻¹": 269}, "structure": {"cell": {"a": 5.798, "b": 5.953, "c": 17.369}, "sites": [["Pd", "4a", 0, 0, 0], ["Se", "8c", 0.1098, 0.1181, 0.4575]], "relaxed_in": "B3LYP", "starting_structure": "a measured one from the Crystallography Open Database"}, "notes_on_the_results": {"notes": ["Our DFT code calculated the response to a field and the vibrations at Γ by perturbation theory in B3LYP, for the relaxed crystal. The force constants come from a coarser k-mesh than usual, and are corrected by the change that r²SCAN shows between the two. The field's k-mesh was a little too coarse. So the response is corrected by two thirds of the change that r²SCAN shows from that mesh to a converged one, since HSE06's electronic permittivity changed by about that share in our tests. Uncorrected, its mean is 4.81.", "Electronic permittivity ε∞, with the ions held: 6.33 along a, 6.81 along b and 1.65 along c, with a mean of 4.93. Well below the gap and above the vibrations, the mean gives a refractive index of 2.220, and the birefringence is 1.325. Light that passes straight through the layers has indices of 2.516 and 2.609, which differ by 0.093.", "Born charges in e, as means over directions: Pd −0.26 (principal values −0.54, −0.30 and +0.05), Se +0.13 (principal values −0.77, +0.02 and +1.14).", "Static permittivity, with the ions free and the cell held: 6.83 along a, 7.36 along b and 1.65 along c, with a mean of 5.28. For a field straight across the layers it is 1.65. Of the 0.35 that the ions add to the mean, 0.16 comes from the vibration at 122 cm⁻¹ (kinetic energy 64% Se and 36% Pd), 0.09 from that at 136 cm⁻¹ (54% Se and 46% Pd) and 0.06 from that at 98 cm⁻¹ (86% Se and 14% Pd). The polar vibrations' mean frequency, weighted by what each adds and taken over inverse squares, is 122 cm⁻¹. That leaves out those under 98 cm⁻¹, which together add under 0.01.", "Optical vibrations at Γ, without the longitudinal shift, run from 0 to 269 cm⁻¹, and number 33. The lowest one's kinetic energy is 60% Se and 40% Pd, and the highest one's 100% Se. With the field that a long polar wave brings, the polar vibrations reach 247 cm⁻¹ at most, so the highest frequency is still the 269 of one that isn't polar.", "The lowest frequency is too near zero to tell whether the crystal would distort, since for such a vibration a real one under 20 cm⁻¹ can't be told from an imaginary one."], "on_the_method": {"caveats": ["The lowest frequency is too near zero to tell whether the crystal would distort, since for such a vibration a real one under 20 cm⁻¹ can't be told from an imaginary one.", "Its layers, chains or molecules are all but unbound in this functional, so its volume probably depends on where the relaxation stopped."]}}, "run_times": {"this_calculation": ["Our DFT code, B3LYP DFPT Γ-point phonons with their ground state (12 atoms, 9 k-points): 7.9 min on 32 vCPUs (AMD EPYC).", "Our DFT code, r²SCAN DFPT Γ-point phonons with their ground state, 2 runs (12 atoms): 56 s (9 k-points) and 87 s (32 k-points) on 16 vCPUs.", "Our DFT code, B3LYP single point (12 atoms, 9 k-points): 18 s on 16 vCPUs (AMD EPYC).", "Our DFT code, B3LYP DFPT permittivity and Born charges with their ground state (12 atoms, 9 k-points): 12 min on 32 vCPUs (Intel Xeon).", "Our DFT code, r²SCAN DFPT permittivity and Born charges with their ground state (12 atoms, 9 k-points): 3.5 min on 4 vCPUs (AMD EPYC).", "Our DFT code, r²SCAN DFPT permittivity and Born charges with their ground state (12 atoms, 32 k-points, further k-points of its own for the field's response): 84 s on 16 vCPUs (Intel Xeon).", "Together these used 12 vCPU-hours."]}}